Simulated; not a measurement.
{"fragment": "COH", "formula": "CHO", "face": "NiSi(010)", "about": "Part of a network of reactions for the thermal atomic layer deposition of NiSi on itself. The slab was cut from the crystal at rev-vdW-DF2's lattice (a = 5.156, b = 3.364, c = 5.600 Å), and is 6.7 Å thick, with its lowest 40% of atoms held and Ni and Si outermost. In rev-vdW-DF2 its surface energy is 16% above that of the lowest face that was tried, (111), at chemical potentials midway between those of the film's equilibria with its two neighbouring solids. In rev-vdW-DF2's tests of this slab with Cl, CO and an adatom, a finer k-mesh than the energies' moved an energy of adsorption by up to 0.01 eV (0.9%), a wider cell (where the site was the same) by 0.05 eV (3.9%), and more held layers by 0.03 eV (2.3%), where the percentages are of those energies' mean size. Large adsorbates in the wide cell also shift the top atoms sideways, by up to 0.5 Å, which those tests don't cover. ", "method": "Plane-wave PAW DFT. rev-vdW-DF2 made the structures and vibrations, from starts that learned potentials proposed, and r²SCAN+rVV10, optB88-vdW and RPBE are single points on those structures. optB88-vdW is close kin to rev-vdW-DF2, so their agreement shows little, and RPBE has no dispersion, so it binds large fragments too weakly. A star marks what is adsorbed. Each fragment is alone in its cell on a clean face, where a film that grows is crowded and rough. Energies are electronic, with no zero-point energy unless they say so. The slab is Ni40Si40, with its lowest 32 atoms held, in a cell of 1.16 nm² by 22.5 Å, with a dipole correction. Its k-mesh is 2×2 shifted for structures and 3×3 shifted for energies, which are extrapolated from a Gaussian smearing of 0.2 eV. Each energy had a search for lower electronic states. rev-vdW-DF2's also tested for a magnet, and the other methods have spin only where it found one. Free molecules and solids were relaxed in rev-vdW-DF2 too, in cells and meshes of their own, and each method has one cutoff for them and the slab. Atoms count as bonded within 1.22 times the sum of their covalent radii plus 0.1 Å, and hollows of different stacking aren't told apart. Wavenumbers are with the slab held still, so by the reduced mass the stretch of a bond to one of its atoms is too low, by up to about half where that atom is much the lighter.", "search": "The learned potential PET-MAD relaxed 40 starts, which were made by docking it at random sites. It then tried 16 changes to the lowest. Another learned potential relaxed 96 more starts. DFT relaxed 4 of the proposed structures.", "known_errors": ["Against 9 binding energies of H, O and small molecules on Ru, Rh and Ir, derived from measurements, the mean absolute error was 0.33 eV (29% of the mean size) in rev-vdW-DF2, 0.49 (43%) in r²SCAN+rVV10, 0.33 (29%) in optB88-vdW and 0.29 (25%) in RPBE. In rev-vdW-DF2, all of them were too strong. RPBE's error is mostly that of NH₃ and two alkanes, which it binds too weakly or not at all. In rev-vdW-DF2, 7 differences between them of over 0.2 eV (0.61 on average) were 25% off, and 100% had the right sign. So rev-vdW-DF2 missed our pass mark (0.2 eV and 25%, with differences under 50% off and 85% right in sign). Trends between faces are barely tested. No measured case had a halogen, a precursor or a large ligand, or was on Mo or a compound.", "A random 75 early fragments were searched again, about three times as hard and from another seed. In rev-vdW-DF2 that found a state over 0.1 eV lower (3% of a mean formation energy) in 6 of them, by at most 0.8 eV. The larger ones among them had had about 50 to 65 starts on PET-MAD, where later ones have 112."], "first_starts_that_became_something_else_on_PET-MAD": {"CO* + H*": 3, "OH* + C*": 2}, "formation_energy_eV": {"reaction": "CH4(g) + H2O(g) → COH* + 2.5 H2(g)", "rev-vdW-DF2": 1.79, "r²SCAN+rVV10": 1.88, "optB88-vdW": 1.76, "RPBE": 2.35, "range": "0.59 eV, 30% of their mean size (0.12 eV without RPBE)", "signs": "agree"}, "in_rev-vdW-DF2": {"bonded": "C to 1 Ni and 2 Si", "bonds_to_the_slab_Å": {"C1–Si(s)": [1.88, 1.91], "C1–Ni(s)": [2.24]}, "own_bonds_Å": {"C1–O2": 1.37, "O2–H3": 0.98}, "bader_charge_e": -1.32, "bader_charges_e": {"C1": -0.83, "O2": -1.04, "H3": 0.55}, "work_function_eV": {"clean": 5.01, "with_it": 4.81}, "d_band_centre_of_the_bonded_atoms_when_clean_eV": -1.77, "largest_move_of_a_slab_atom_Å": 0.17, "wavenumbers_cm-1": "105 194 289 350 395 645 1072 1239 3550", "poses_and_their_eV_above_it_on_the_structures_mesh": [["C to 1 Ni and 2 Si", 0.0], ["C to 1 Ni and 2 Si; O to 1 Ni", 0.01], ["C to 1 Ni and 2 Si", 0.02], ["C to 2 Ni and 1 Si", 0.15]], "structure_Å": "C1 0.00 0.00 1.01; O2 0.32 0.39 2.28; H3 1.04 -0.17 2.63; Si(s) 0.48 -1.57 0.09; Si(s) -1.35 0.94 0.03; Ni(s) 1.93 0.18 -0.11"}, "run_times": ["a search for a fragment's poses with the learned potential PET-MAD (83 atoms): 269 s on 16 vCPUs (AMD EPYC).", "relaxations with a learned potential, and not DFT (83 atoms): 20 s on one shared H100.", "rev-vdW-DF2 relaxation of a slab, 5 runs (80 to 83 atoms): 40 to 253 s each on 16 vCPUs (AMD EPYC, Intel Xeon).", "rev-vdW-DF2 single point on a slab, with a search for lower electronic states, 4 runs (80 to 83 atoms): 25 to 722 s each on 16 vCPUs (AMD EPYC, Intel Xeon).", "r²SCAN+rVV10 single point on a slab, with a search for lower electronic states, 2 runs (80 to 83 atoms): 171 to 243 s each on 16 vCPUs (AMD EPYC, Intel Xeon).", "optB88-vdW single point on a slab, with a search for lower electronic states, 2 runs (80 to 83 atoms): 39 to 48 s each on 16 vCPUs (AMD EPYC, Intel Xeon).", "RPBE single point on a slab, with a search for lower electronic states, 2 runs (80 to 83 atoms): 28 to 36 s each on 16 vCPUs (AMD EPYC).", "rev-vdW-DF2 force constants of an adsorbate by finite differences in the DFT code (83 atoms): 585 s on 16 vCPUs (Intel Xeon)."]}